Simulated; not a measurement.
{"formula": "GaRhS3", "space_group": "Pnma", "property": "band gap under pressure", "method": {"name": "r²SCAN, from cells of slightly less and more volume with the shape and atoms relaxed, at 0 K", "program": "dft", "known_error": "In our tests of r²SCAN on nine mostly stiff crystals without moments, the gap's dE/d ln V was on average 1.0 eV from the measured one and its dE/dP 7 meV per GPa, though a soft crystal's error per GPa can be many times that."}, "notes": ["The remaining notes are on the crystal's structure and ground state.", "The gap in r²SCAN is typically 20 to 30% too narrow, by our tests."], "caution": "Some of these results are doubtful; see the notes after them.", "structure": {"cell": {"a": 9.698, "b": 3.613, "c": 11.928}, "sites": [["Ga", "4c", 0.2435, 0.25, 0.204], ["Rh", "4c", 0.4058, 0.25, 0.8928], ["S", "4c", 0.2586, 0.25, 0.3941], ["S", "4c", 0.3997, 0.25, 0.6901], ["S", "4c", 0.4351, 0.25, 0.0913]], "relaxed_in": "r²SCAN", "starting_structure": "a guess, made by putting other elements into another crystal's structure, and relaxing or resizing it with learned potentials"}, "values": {"gap_slope_with_pressure_meV_per_GPa": -46.2, "gap_slope_with_log_volume_eV": 1.99, "least_direct_gap_slope_with_log_volume_eV": 0.8, "hydrostatic_bulk_modulus_GPa": 43.1}, "ground_state": {"method": "r²SCAN", "program": "dft", "energy_above_hull_meV_per_atom": 0, "band_gap_eV": 1.72, "magnetic_order": "none"}, "notes_on_the_results": {"notes": ["With 2% less and more volume (steps of 0.02 in ln V), and the shape and atoms relaxed, the pressure changes by +0.89 and −0.83 GPa, which is a bulk modulus of 43.1 GPa. Each 1% of volume changes a by 0.58%, b by 0.15% and c by 0.26%.", "The r²SCAN gap changes by −41 meV when squeezed and by +39 meV when stretched, so dE/d ln V is 1.99 eV and dE/dP is −46.2 meV per GPa.", "The least direct gap changes by −15 meV when squeezed and by +17 meV when stretched, so its dE/d ln V is 0.80 eV and its dE/dP is −18.5 meV per GPa.", "A slope of under 1 eV in the volume is within the method's error, so even its sign is unsure."]}, "run_times": {"this_property": ["r²SCAN relaxation in a fixed cell, 8 runs (20 atoms, 96 k-points): from 12 s (2 steps) to 24 s (5 steps) on 16 vCPUs (AMD EPYC), summing to 2.4 min.", "r²SCAN single point with band energies, 3 runs (20 atoms, 24 k-points): from 10 s (bands at 38 k-points) to 10 s (bands at 29 k-points) on 16 vCPUs (AMD EPYC), summing to 30 s.", "Together these used 46 vCPU-minutes."]}}